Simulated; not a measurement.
{"material": "amorphous SiO₂/largely crystalline HfO₂ with an oxide layer of 50% Ag and 50% Ba", "family": "dipole layers between amorphous silica and largely crystalline hafnia", "design": {"dopant": "Ag", "codopant": "Ba", "share": 50}, "added_cations_1e14_per_cm2": {"Ag": 3.63, "Ba": 3.63}, "method": "Learned potentials made this structure. NEP89 quenched the two films, and PET-MAD relaxed them, and then, with every mass set to 25 u, melted the middle of the stack at 5000 K, held it at 3200 K for 4.5 ps, cooled it to 1400 K in 9 ps and then to 100 K, and relaxed it. r²SCAN at 500 eV (PAW, Γ point, dipole correction) then relaxed it for up to 12 steps, towards 0.12 eV/Å. Atoms tagged 0 stayed where the potentials put them, and those tagged 2 moved as one body. The undoped stacks' and crystalline oxides' values were calculated beforehand in the DFT code, with the same PAW files. A threshold shift is the vacuum step of a blank, which is the same stack with a layer of HfO₂, less this stack's.", "check_against_measurements": "This method missed its check: for six elements, differences between mean shifts were 0.32 V off, where 0.25 was allowed and predicting no change gives 0.44. That supports a large change's direction, and not its size. The other quantities are unchecked. No measured shift was compared for Ag. No measured shift was compared for Ba.", "limits": "There is no silicon channel, gate metal or fixed charge, and the layer was put at the interface by hand. The potentials have no explicit long-range electrostatics. PET-MAD's energies favour large dipoles more than r²SCAN's do, so it probably exaggerates differences between layers. The slab's free faces can set its gap. The melt's height is fixed by an assumed volume for each oxide, which the added thickness mostly repeats.", "note": "This is one small glass. Its step scatters from glass to glass by 0.6 to 1.2 V, depending on the layer, so only the mean of many is a prediction. A state's shares are as the DFT code divides it among the atoms, and another division would give other shares.", "zero_of_the_shifts": "The blank only adds HfO₂ to HfO₂, which should shift nothing, yet its vacuum step lies 0.26 ± 0.05 V from that of the stack with no layer, for an unknown cause. So the zero of these shifts is unsure by about that much, and those from the blank were mostly more negative than the measured ones.", "threshold_shift_of_all_cells_V": {"mean": -1.157, "standard_error": 0.089, "cells": 121, "mean_from_the_stack_with_no_layer": -0.899}, "r2SCAN": {"vacuum_step_hafnia_less_silica_eV": 1.758, "slab_gap_eV": 2.411, "highest_filled_state_shares": {"Si": 0.01, "O": 0.51, "Hf": 0.03, "Ag": 0.45, "Ba": 0.0}, "lowest_empty_state_shares": {"Si": 0.05, "O": 0.44, "Hf": 0.03, "Ag": 0.44, "Ba": 0.05}, "threshold_shift_V": -2.155, "largest_force_left_eV_per_angstrom": 0.096, "dopants": {"Ag": {"effective_coordination_number": 3.37, "oxygen_bond_angstrom": 2.331, "share_of_its_oxygens_on_Si": 0.64, "share_of_its_oxygens_on_Hf": 0.71}, "Ba": {"effective_coordination_number": 5.21, "oxygen_bond_angstrom": 2.672, "share_of_its_oxygens_on_Si": 0.73, "share_of_its_oxygens_on_Hf": 0.55}}, "Si_O_Si_bridges": 36, "oxygens_on_one_Si": 24, "O_O_bonds": 0}, "structure_from_the_learned_potentials": {"cell_angstrom": [10.5, 10.5, 30.0], "elements": "Si O O Si Si Si Si O O Si Si O Si O O O O O O Si O O Si O O O O Si O Si O Si O O O O O O Si O O O Si O Si O Si Si O Si O Si Si O O Si O O O O O O O Si O Si O O O O O O O O O O Hf O O O O O O Hf Hf O Hf Hf Hf Hf O Hf O O Hf Hf Hf O O O O O O Hf Hf O O O O O O O Hf O O Hf O O O O O Hf O Hf O O O O O O O Hf O Hf O Hf Hf O O O Hf O Hf Hf O Ag Ag Ag Ba Ag O Ba Ba O Ba O O O", "tags": "11100111110010101000110110011010100010101011100001110010100110110111010111121121121111111211121121112122112111212211122121112212122112112111221111111111111111", "positions_angstrom": [[1.694, 2.55, 16.927], [5.746, 4.23, 12.744], [1.546, 7.232, 11.308], [3.596, 3.694, 6.563], [5.059, 10.08, 8.383], [5.737, 6.126, 15.534], [1.061, 3.79, 14.31], [8.898, 0.584, 11.862], [8.676, 1.053, 17.628], [9.256, 4.745, 11.376], [6.963, 6.134, 8.15], [6.933, 4.547, 8.441], [9.623, 9.893, 11.105], [4.485, 0.013, 5.172], [7.018, 1.884, 13.149], [4.47, 0.942, 7.687], [10.436, 4.752, 14.997], [0.477, 1.61, 7.83], [4.698, 9.013, 7.235], [1.615, 8.083, 7.022], [0.348, 2.547, 13.523], [8.982, 4.04, 9.939], [4.222, 6.594, 6.516], [8.498, 3.802, 12.477], [6.738, 2.934, 10.675], [10.227, 4.294, 7.172], [6.672, 10.283, 8.549], [1.577, 8.376, 12.477], [6.33, 10.007, 16.074], [5.058, 1.201, 6.169], [8.119, 3.728, 17.582], [3.952, 9.093, 5.771], [10.236, 0.004, 9.707], [4.401, 7.62, 5.235], [2.312, 8.982, 5.812], [0.42, 6.954, 6.949], [0.359, 4.92, 11.496], [8.428, 6.353, 7.448], [3.035, 3.906, 9.452], [5.656, 6.439, 7.258], [8.564, 6.197, 11.451], [4.059, 3.789, 8.11], [5.371, 0.756, 16.511], [3.48, 2.89, 10.555], [7.599, 3.41, 9.381], [4.502, 2.638, 5.719], [7.608, 0.792, 7.65], [0.862, 3.185, 7.647], [8.03, 2.126, 8.522], [7.623, 7.404, 10.945], [2.063, 3.11, 15.438], [1.165, 5.893, 10.443], [9.959, 5.845, 7.688], [2.048, 3.235, 6.547], [8.581, 8.721, 10.709], [10.395, 0.1, 8.084], [6.931, 6.994, 9.512], [1.39, 3.783, 9.074], [3.802, 5.15, 5.914], [4.439, 9.902, 9.826], [0.376, 9.403, 12.028], [8.996, 0.065, 7.221], [2.099, 4.941, 13.761], [6.9, 3.259, 12.306], [0.916, 9.347, 7.823], [7.972, 2.27, 16.839], [2.732, 5.445, 10.063], [2.964, 9.21, 12.388], [6.688, 1.162, 6.334], [0.096, 6.137, 9.224], [2.917, 7.122, 7.43], [6.444, 7.79, 11.921], [3.562, 10.257, 20.8], [1.179, 3.991, 20.27], [6.849, 8.099, 20.565], [6.748, 0.277, 24.828], [7.881, 3.878, 19.565], [8.555, 2.623, 15.387], [8.678, 6.054, 23.188], [6.901, 5.738, 19.357], [1.751, 6.155, 17.095], [9.942, 4.013, 22.446], [3.965, 5.116, 20.006], [8.292, 8.907, 15.96], [2.402, 6.415, 15.212], [4.319, 5.923, 14.707], [10.423, 0.146, 18.382], [5.14, 6.682, 20.363], [0.16, 2.431, 21.368], [5.276, 5.854, 23.697], [9.252, 7.556, 21.065], [5.518, 2.397, 21.935], [1.859, 9.686, 18.473], [3.589, 9.445, 23.656], [2.406, 7.812, 18.293], [10.378, 5.909, 21.872], [7.615, 7.632, 22.481], [3.814, 2.291, 20.656], [1.223, 6.882, 19.593], [9.577, 9.845, 20.003], [6.66, 4.855, 24.671], [6.915, 5.074, 15.293], [0.38, 7.555, 22.951], [5.508, 9.896, 23.637], [8.819, 5.325, 15.944], [6.282, 6.048, 21.979], [7.422, 2.72, 22.738], [3.859, 7.483, 21.585], [6.386, 2.763, 20.106], [9.384, 5.304, 20.05], [2.0, 2.517, 22.572], [9.886, 9.127, 17.169], [2.752, 0.589, 22.4], [6.074, 7.924, 23.807], [8.934, 10.332, 14.646], [8.275, 7.141, 19.262], [3.038, 2.434, 17.839], [6.394, 0.309, 22.02], [4.634, 4.141, 22.674], [8.854, 7.174, 15.275], [3.522, 6.585, 24.199], [2.904, 4.125, 21.433], [4.317, 7.916, 18.855], [9.026, 1.569, 13.728], [8.557, 9.311, 23.099], [9.901, 0.845, 22.542], [7.29, 8.305, 17.832], [8.913, 2.441, 24.777], [0.981, 1.104, 16.831], [1.849, 5.68, 22.165], [4.469, 1.331, 23.224], [0.531, 5.194, 18.696], [9.164, 2.458, 20.069], [8.19, 0.97, 23.658], [9.387, 6.12, 17.722], [10.162, 9.334, 21.912], [8.314, 4.096, 23.872], [3.307, 8.096, 16.309], [6.182, 7.684, 15.304], [1.195, 1.165, 19.993], [2.472, 7.712, 22.955], [1.467, 9.644, 22.703], [3.075, 0.847, 19.253], [5.286, 8.353, 17.059], [6.339, 2.009, 16.905], [4.57, 3.254, 14.466], [3.49, 10.358, 14.062], [1.131, 9.639, 15.566], [6.991, 0.115, 19.606], [4.537, 4.172, 17.935], [1.478, 7.772, 13.992], [2.382, 0.708, 10.62], [4.426, 6.187, 12.046], [4.332, 1.186, 15.375], [6.208, 10.316, 11.728], [4.681, 0.051, 17.854], [0.627, 3.582, 17.558], [5.271, 6.223, 17.09]]}, "structure_after_r2SCAN": {"cell_angstrom": [10.5, 10.5, 30.0], "elements": "Si O O Si Si Si Si O O Si Si O Si O O O O O O Si O O Si O O O O Si O Si O Si O O O O O O Si O O O Si O Si O Si Si O Si O Si Si O O Si O O O O O O O Si O Si O O O O O O O O O O Hf O O O O O O Hf Hf O Hf Hf Hf Hf O Hf O O Hf Hf Hf O O O O O O Hf Hf O O O O O O O Hf O O Hf O O O O O Hf O Hf O O O O O O O Hf O Hf O Hf Hf O O O Hf O Hf Hf O Ag Ag Ag Ba Ag O Ba Ba O Ba O O O", "tags": "11100111110010101000110110011010100010101011100001110010100110110111010111121121121111111211121121112122112111212211122121112212122112112111221111111111111111", "positions_angstrom": [[1.49, 2.778, 16.826], [5.651, 4.37, 12.611], [1.459, 7.281, 11.256], [3.596, 3.694, 6.563], [5.059, 10.08, 8.383], [5.601, 6.284, 15.47], [0.961, 3.999, 14.173], [8.828, 0.689, 11.806], [8.491, 1.239, 17.522], [9.206, 4.807, 11.359], [6.963, 6.134, 8.15], [6.933, 4.547, 8.441], [9.557, 9.981, 11.086], [4.485, 0.013, 5.172], [6.913, 2.005, 13.131], [4.47, 0.942, 7.687], [10.353, 5.013, 14.826], [0.477, 1.61, 7.83], [4.698, 9.013, 7.235], [1.615, 8.083, 7.022], [0.253, 2.722, 13.436], [8.955, 4.072, 9.932], [4.222, 6.594, 6.516], [8.4, 3.897, 12.449], [6.698, 2.946, 10.646], [10.227, 4.294, 7.172], [6.672, 10.283, 8.549], [1.468, 8.413, 12.443], [6.184, 10.184, 15.898], [5.058, 1.201, 6.169], [7.929, 3.915, 17.505], [3.952, 9.093, 5.771], [10.224, 0.047, 9.693], [4.401, 7.62, 5.235], [2.312, 8.982, 5.812], [0.42, 6.954, 6.949], [0.311, 4.935, 11.476], [8.428, 6.353, 7.448], [3.028, 3.912, 9.464], [5.656, 6.439, 7.258], [8.555, 6.277, 11.41], [4.059, 3.789, 8.11], [5.23, 0.936, 16.345], [3.468, 2.871, 10.541], [7.588, 3.411, 9.381], [4.502, 2.638, 5.719], [7.608, 0.792, 7.65], [0.862, 3.185, 7.647], [8.03, 2.126, 8.522], [7.597, 7.477, 10.915], [1.923, 3.367, 15.362], [1.134, 5.904, 10.445], [9.959, 5.845, 7.688], [2.048, 3.235, 6.547], [8.548, 8.794, 10.663], [10.395, 0.1, 8.084], [6.919, 7.024, 9.487], [1.39, 3.783, 9.074], [3.802, 5.15, 5.914], [4.426, 9.894, 9.818], [0.318, 9.488, 11.99], [8.996, 0.065, 7.221], [2.031, 5.094, 13.587], [6.798, 3.363, 12.265], [0.916, 9.347, 7.823], [7.815, 2.475, 16.737], [2.706, 5.444, 10.084], [2.894, 9.182, 12.355], [6.688, 1.162, 6.334], [0.09, 6.134, 9.207], [2.917, 7.122, 7.43], [6.423, 7.877, 11.886], [3.348, 10.457, 20.68], [0.961, 4.191, 20.165], [6.638, 8.305, 20.435], [6.52, 0.483, 24.718], [7.658, 4.077, 19.481], [8.477, 2.832, 15.309], [8.45, 6.26, 23.077], [6.698, 5.935, 19.252], [1.587, 6.317, 17.028], [9.714, 4.219, 22.336], [3.742, 5.336, 19.91], [8.159, 9.083, 15.886], [2.25, 6.524, 15.166], [4.179, 5.997, 14.675], [10.239, 0.364, 18.298], [4.925, 6.9, 20.252], [-0.064, 2.638, 21.272], [5.048, 6.06, 23.587], [9.028, 7.761, 20.965], [5.287, 2.606, 21.832], [1.683, 9.901, 18.323], [3.361, 9.651, 23.545], [2.216, 8.019, 18.174], [10.146, 6.118, 21.782], [7.387, 7.838, 22.371], [3.586, 2.49, 20.555], [1.032, 7.108, 19.477], [9.379, 10.046, 19.891], [6.433, 5.061, 24.561], [6.799, 5.256, 15.214], [0.153, 7.76, 22.841], [5.28, 10.102, 23.527], [8.713, 5.497, 15.841], [6.054, 6.257, 21.858], [7.194, 2.926, 22.628], [3.633, 7.691, 21.461], [6.168, 2.952, 19.991], [9.178, 5.516, 19.939], [1.772, 2.723, 22.462], [9.737, 9.318, 17.071], [2.525, 0.794, 22.29], [5.846, 8.13, 23.697], [8.834, 10.511, 14.565], [8.066, 7.331, 19.164], [2.834, 2.653, 17.737], [6.166, 0.515, 21.91], [4.406, 4.346, 22.564], [8.683, 7.349, 15.183], [3.294, 6.791, 24.089], [2.682, 4.342, 21.339], [4.128, 8.128, 18.713], [8.94, 1.744, 13.68], [8.329, 9.517, 22.988], [9.673, 1.051, 22.432], [7.114, 8.509, 17.704], [8.685, 2.647, 24.667], [0.776, 1.335, 16.706], [1.621, 5.886, 22.055], [4.241, 1.537, 23.114], [0.339, 5.402, 18.616], [8.956, 2.658, 19.95], [7.962, 1.175, 23.548], [9.201, 6.314, 17.608], [9.935, 9.534, 21.82], [8.087, 4.302, 23.762], [3.122, 8.238, 16.159], [5.976, 7.847, 15.169], [0.994, 1.378, 19.849], [2.244, 7.918, 22.845], [1.239, 9.85, 22.593], [2.882, 1.052, 19.141], [5.125, 8.557, 16.934], [6.189, 2.196, 16.719], [4.381, 3.484, 14.409], [3.389, 10.382, 14.018], [0.987, 9.857, 15.483], [6.79, 0.321, 19.511], [4.236, 4.436, 17.813], [1.291, 7.853, 13.945], [2.364, 0.697, 10.639], [4.33, 6.39, 12.066], [4.194, 1.357, 15.192], [6.142, 10.386, 11.827], [4.525, 0.244, 17.682], [0.405, 3.81, 17.43], [5.144, 6.417, 17.022]]}, "run_times": ["melt and quench of 2 cells with the learned potential PET-MAD, 64 runs (158 atoms): 1,926 to 5,491 s each on 4 vCPUs (AMD EPYC, Intel Xeon).", "r²SCAN relaxation, 122 runs (158 atoms): 113 to 1,238 s each on 16 vCPUs (AMD EPYC, Intel Xeon).", "HSE06 single point, 3 runs (158 atoms): 436 to 869 s each on 16 vCPUs (AMD EPYC, Intel Xeon)."]}